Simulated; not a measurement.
{"formula": "Ni(N2H5)2(SO4)2", "space_group": "P-1", "property": "Bader charges", "method": {"name": "r²SCAN+U+rVV10 (U = 2.4 eV on Ni), with Bader's analysis of the density", "program": "our DFT code", "known_error": "In our tests on over 100 crystals, our DFT code's and VASP's mean charges of an element differed by 0.01 e in the median, and by about 0.3 e at most, in perchlorates, where our DFT code's match a calculation with all the electrons."}, "notes": ["Sites are numbered by element in the order of the structure's list, and are given only where an element's atoms differ by 0.05 e or more.", "A Bader charge is not an oxidation state: in a salt it's usually smaller, and in an alloy it also counts how the atoms share the space.", "Our own script averages the atoms' charges, and gives any maximum of the density on a bond between two like atoms of a non-metal or metalloid to those atoms.", "The remaining notes are on the crystal's structure and ground state.", "In our tests on oxides of divalent Mn or Ni, the gap in r²SCAN with a U was mostly too narrow, by up to 1.8 eV.", "r²SCAN+U+rVV10 can choose the wrong magnetic order, or give one to a crystal that really has none."], "values": {"mean_charges_e": {"Ni": 1.38, "N": -0.79, "H": 0.5, "S": 4.07, "O": -1.42}, "charges_of_unlike_sites_e": {"H1": 0.48, "H2": 0.46, "H3": 0.53, "H4": 0.52, "H5": 0.51}, "mean_basin_volumes_Å3": {"Ni": 8.9, "N": 10.9, "H": 2.5, "S": 3.6, "O": 15.0}}, "structure": {"cell": {"a": 5.234, "b": 5.774, "c": 7.217, "alpha": 89.65, "beta": 105.53, "gamma": 99.59}, "sites": [["Ni", "1a", 0, 0, 0], ["N", "2i", 0.0721, 0.8394, 0.2624], ["N", "2i", 0.2286, 0.6535, 0.2815], ["H", "2i", 0.1093, 0.2366, 0.7182], ["H", "2i", 0.1668, 0.951, 0.3788], ["H", "2i", 0.1166, 0.5112, 0.1932], ["H", "2i", 0.2766, 0.6019, 0.4238], ["H", "2i", 0.402, 0.7144, 0.2437], ["S", "2i", 0.3667, 0.7608, 0.7884], ["O", "2i", 0.1487, 0.7374, 0.8903], ["O", "2i", 0.3143, 0.5457, 0.6632], ["O", "2i", 0.359, 0.97, 0.6713], ["O", "2i", 0.3709, 0.226, 0.0658]], "relaxed_in": "r²SCAN+U+rVV10 (U = 2.4 eV on Ni)", "starting_structure": "a measured one from the Crystallography Open Database"}, "ground_state": {"method": "r²SCAN+U+rVV10", "program": "our DFT code", "energy_above_hull_meV_per_atom": 85, "magnetic_order": "antiferromagnetic"}, "run_times": {"this_property": ["Our DFT code, r²SCAN+U+rVV10 single point with Bader charges (50 atoms, 112 k-points, spin-polarised): 97 s on 16 vCPUs (AMD EPYC)."]}}